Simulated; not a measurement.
{"formula": "Cu5As2", "space_group": "Ibam", "property": "surface energy and work function", "of": {"face": "(0 1 0)", "termination": "half a plane of Cu, with Cu at 1.19 Å and As at 1.34 Å beneath it as cut"}, "method": {"name": "r²SCAN on a slab", "program": "dft", "known_error": "In our r²SCAN tests, work functions were 0.2 eV too low on average and up to 0.7 (37 faces of 16 crystals), and five elements' mean surface energies within 21% of measurement; compounds' are untested."}, "notes": ["The surface stress is rough: in our test on one face of a metal, it went from 0.8 to 1.9 N/m with the mesh and the thickness.", "The cut leaves half of one plane on each side, and a face that ends in a whole plane can have very different values.", "The cut breaks 24.4 Cu–As (2.53 to 2.54 Å) and 21.3 Cu–Cu (2.59 to 2.77 Å) bonds per nm², for the two new faces together.", "The slab is bare and stoichiometric. A learned potential (PET-OMat) chose its cut and starting positions, from which r²SCAN relaxed it, with its middle held. A reconstruction may have been missed, and no other thickness was tried."], "caution": "Some of these results are doubtful; see the notes after them.", "values": {"surface_energy_J_per_m2": 0.74, "work_function_eV": 4.98, "tensile_surface_stress_averaged_over_directions_N_per_m": 0.8, "outer_atoms_move_out_from_slab_middle_A": {"Cu": -0.68}}, "structure": {"cell": {"a": 5.937, "b": 11.457, "c": 5.531}, "sites": [["Cu", "4a", 0, 0, 0.25], ["Cu", "8g", 0, 0.2303, 0.25], ["Cu", "8j", 0.1909, 0.3961, 0], ["As", "8j", 0.2242, 0.6172, 0]], "relaxed_in": "r²SCAN", "starting_structure": "a measured one from the Crystallography Open Database", "slab": {"atoms": 56, "thickness_A": 11.5, "surface_cell": {"a": 8.11, "b": 8.11, "gamma": 85.9}}}, "ground_state": {"method": "r²SCAN", "program": "dft", "energy_above_hull_meV_per_atom": 52, "magnetic_order": "none"}, "notes_on_the_results": {"notes": ["Relaxing forms new Cu–As bonds of 2.42 Å in place of severed ones.", "It moves Cu atoms by up to 2.0 Å, so the values are of a face that has rearranged, and may no longer end as it was cut.", "Another cut of this face gives 0.91 J/m², as the mean of its two sides."]}, "run_times": {"this_property": ["The learned potential PET-OMat, first guess at the structure, which DFT may not use (14 atoms): 11 s on 4 vCPUs (AMD EPYC).", "The learned potential PET-OMat, screening and relaxations of candidate slabs, 4 runs (at most 112 atoms): from 75 s (1 face) to 7.3 min (14 faces) on 16 vCPUs (AMD EPYC), summing to 12 min.", "r²SCAN relaxation in a fixed cell, 5 runs (cell with vacuum): from 36 s (28 atoms, 49 k-points, 5 steps) to 2.7 min (56 atoms, 25 k-points, 14 steps) on 16 vCPUs (AMD EPYC), summing to 7.0 min.", "r²SCAN single point, 10 runs: from 40 s (14 atoms, 1,300 k-points) to 2.1 min (84 atoms, 40 k-points, cell with vacuum) on 16 vCPUs (AMD EPYC), summing to 11 min.", "Together these used 8.1 vCPU-hours.", "These runs were for 5 cuts of its faces together."]}}